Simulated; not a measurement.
{"formula": "Cs2KLuF6", "space_group": "I4/m", "property": "orbital make-up of the electronic states", "method": {"name": "r²SCAN, with Löwdin's projections of the states", "program": "our DFT code", "known_error": "In our tests on 61 crystals, our DFT code and VASP agreed within 0.05 eV on a centre and 1 point on a share nine times in ten, but another choice of orbitals often changes a share by 10 to 60% of itself, and typically moves a centre by 0.1 eV, or by 0.3 for an early metal's d and 0.7 for a metal's p."}, "notes": ["Our DFT code projects the states on free atoms' orbitals, made orthogonal by Löwdin's method, and our own script averages over energy, so counts and shares are approximate.", "A shell's centre is the mean energy of the middle 80% of its filled states, over all its element's atoms, and its marks are the means around their 10% and 90% points. Its count includes its share of the bonds, so a formally empty shell has one too.", "What a shell has below the lowest energy that is counted, as in the 2s bands of N, O and F, is left out, so its count can be short.", "Energies are from the valence-band top, and states are counted down to −12 eV, or −17 for Cs 5p and K 3p. A shell may have gaps between its marks, so its centre is a mean and needn't be a level. Weight in a distant band can pull a mark far out, and the centre too.", "The shares of the highest filled and the lowest empty state are means over any states that are degenerate with them. Those within 0.3 eV can differ, since a flatter band nearby can outweigh that state.", "The empty d shell of Cs isn't projected on, so the other atoms' shares take in part of that weight.", "The d shell of Lu is wide enough to take in part of the neighbours' states, so its weight in the filled states can be too high.", "r²SCAN puts Lu's filled 4f levels too high, so their centre is too shallow, and their share of the highest filled states can be too high.", "These states are calculated without spin–orbit coupling, which would split Cs 5p and Lu 4f.", "The remaining notes are on the crystal's structure and ground state.", "r²SCAN puts Lu's filled 4f levels above fluorine's 2p band, so a fluoride's gap can be too narrow in r²SCAN. In our tests two Lu fluorides' gaps lay 1.2 to 1.3 eV under those with Y in place of Lu, against 0.2 to 0.3 in HSE06.", "The gap of a halide in r²SCAN is typically 25 to 35% too narrow, by our tests."], "caution": "Some of these results are doubtful; see the notes after them.", "structure": {"cell": {"a": 6.608, "c": 9.403}, "sites": [["Cs", "4d", 0, 0.5, 0.25], ["K", "2a", 0, 0, 0], ["Lu", "2b", 0, 0, 0.5], ["F", "4e", 0, 0, 0.2734], ["F", "8h", 0.2482, 0.2988, 0]], "relaxed_in": "r²SCAN", "starting_structure": "a calculated one from the Alexandria database"}, "values": {"filled_shells": {"Cs 5p": {"electrons_per_atom": 5.9, "centre_eV": -5.66, "lower_mark_eV": -5.8, "upper_mark_eV": -5.0}, "K 3p": {"electrons_per_atom": 6.0, "centre_eV": -10.02, "lower_mark_eV": -10.1, "upper_mark_eV": -10.0}, "Lu 5d": {"electrons_per_atom": 1.1, "centre_eV": -2.43, "lower_mark_eV": -4.4, "upper_mark_eV": -2.1}, "Lu 4f": {"electrons_per_atom": 14.0, "centre_eV": -0.26, "lower_mark_eV": -1.3, "upper_mark_eV": 0.0}, "F 2p": {"electrons_per_atom": 5.7, "centre_eV": -1.87, "lower_mark_eV": -2.6, "upper_mark_eV": -1.1}}, "shares_within_0.3_eV_of_the_valence_band_top_percent": {"Lu 4f": 86, "F 2p": 14}, "shares_within_0.3_eV_of_the_conduction_band_bottom_percent": {"F 2p": 1, "the rest": 99}, "shares_of_the_highest_filled_state_percent": {"Lu 4f": 78, "F 2p": 22, "the rest": 1}, "shares_of_the_lowest_empty_state_percent": {"the rest": 100}}, "ground_state": {"method": "r²SCAN", "program": "our DFT code", "energy_above_hull_meV_per_atom": 0, "magnetic_order": "none"}, "notes_on_the_results": {"notes": ["The highest energy at which Cs 5p holds most of the states is −5.44 eV, and the next band begins 2.50 eV above that. The highest energy at which K 3p holds most of the states is −9.99 eV, and the next band begins 4.00 eV above that.", "The rest of the states lies in shells that aren't named, such as most elements' outer s, or in no orbital, as between the atoms. At the conduction-band bottom it is so large that the named shells are a poor description. Most metals' empty p shells aren't projected on, so their neighbours' counts and shares take in part of that weight."]}, "run_times": {"this_property": ["Our DFT code, r²SCAN single point with density of states (10 atoms, 6×6×6 k-mesh, 12×12×12 k-mesh for the density of states): 31 s on 16 vCPUs (Intel Xeon)."]}}